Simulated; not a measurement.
{"formula": "SrGd2O4", "space_group": "Pnma", "property": "core-level shift in X-ray photoemission", "of": {"line": "Sr 3d", "reference": "strontium, in space group 225"}, "method": {"name": "r²SCAN without spin–orbit coupling, with a core electron taken out of one atom in a supercell of 84 atoms, and the valence electrons relaxed (ΔSCF). Our own script subtracts the reference crystal's result", "program": "VASP 6.6.1, with our DFT code and pydefect 0.10.1 for a charged supercell's images", "known_error": "Our only tests on magnets were ten lines of Fe, Co, Ni, NiO, Co₃Sn₂S₂, CuBi₂O₄ and VN (to which r²SCAN gives moments), of which divalent Cu's lay 1.5 eV below the measured one, and the others from 0.7 below to 0.4 above, while in ionic oxides without moments most lines were about 1 eV too high."}, "notes": ["The hole leaves the supercell charged. The screening part includes a correction of +0.41 eV for its periodic images, with the electrons' permittivity of 4.4 to 4.7 that our DFT code gives in PBEsol.", "Counted from the valence band's top, as the known error's measurements of such crystals are too, a shift tells as much of that top as of the atom's charge. Counted from the Fermi level, as most spectra are, the line would lie higher by up to that top's real distance from the conduction band. The top is r²SCAN's, whose error differs between kinds of state, so a small shift between two crystals with unlike tops may be the functional's.", "The f states of Gd are treated as ordinary bands, without spin–orbit coupling or a correction for their correlation. If they lie at the valence band's top, the energy, which is counted from there, is less sure than usual.", "A positive shift is a higher binding energy than the reference's. The initial-state part is from the level's depth in the ground state, and the screening part is positive where the hole is screened less well than in the reference. Satellites, vibrations and surfaces are left out.", "The level's depth is from the crystal's own cell, and the screening part from two runs of the supercell with the same settings, with the hole and without. There the hole's atom is a species of its own, and the others may have softer PAW files.", "The reference was calculated at its measured structure.", "The remaining notes are on the crystal's structure and ground state.", "The gap in r²SCAN is typically 20 to 30% too narrow, by our tests.", "r²SCAN can choose the wrong magnetic order, or give one to a crystal that really has none."], "structure": {"cell": {"a": 10.13, "b": 3.47, "c": 12.055}, "sites": [["Sr", "4c", 0.2507, 0.25, 0.1487], ["Gd", "4c", 0.4177, 0.25, 0.3888], ["Gd", "4c", 0.4255, 0.25, 0.8876], ["O", "4c", 0.0094, 0.25, 0.284], ["O", "4c", 0.1302, 0.25, 0.5185], ["O", "4c", 0.2145, 0.25, 0.8195], ["O", "4c", 0.4274, 0.25, 0.5793]], "relaxed_in": "r²SCAN", "starting_structure": "a measured one from the Crystallography Open Database"}, "values": {"binding_energy_from_the_valence_band_top_eV": 131.43, "binding_energy_shift_eV": -2.77, "initial_state_part_eV": -4.28, "screening_part_eV": 1.51, "counted_from": "the valence band's top", "reference_counted_from": "the Fermi level"}, "ground_state": {"method": "r²SCAN", "program": "our DFT code", "energy_above_hull_meV_per_atom": 0, "magnetic_order": "antiferromagnetic"}, "notes_on_the_results": {"notes": ["The spins were started in the crystal's antiferromagnetic order. The reference, strontium, is calculated with no moments allowed, so any shift includes what the moments themselves do."]}, "run_times": {"this_property": ["Our DFT code, PBEsol DFPT permittivity and Born charges with their ground state (28 atoms, 24 k-points, further k-points of its own for the field's response, spin-polarised): 97 s on 16 vCPUs (AMD EPYC).", "pydefect, image-charge correction: 1 s on 4 vCPUs (AMD EPYC).", "Its runs, timed or not, include those on its reference."]}}